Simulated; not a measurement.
{"formula": "C10H8Ag3ClN2O4S2", "space_group": "C2/c", "property": "refractive index and optical absorption", "method": {"name": "r²SCAN+rVV10 by independent particles, moved to HSE06's gap, without excitons, local fields, phonons or spin–orbit coupling", "program": "dft", "known_error": "In our tests on 54 crystals with direct gaps over 1.2 eV, it missed the refractive index measured below the gap by 3% on average, while Abbe numbers were about a quarter too high, and absorption near the edge was often only half the measured."}, "notes": ["Local fields would lower the index and the absorption most for light polarised perpendicular to its layers. In our tests on four layered semiconductors, that index less the one within the layers was 0.2 to 0.6 too high, so a large birefringence may be half the real one, and a small one many times too small or of the wrong sign.", "The onsets share the error of HSE06's gap. In our tests on 80 compounds of Cu or Ag, HSE06 missed the measured gap by 0.35 eV on average, and was usually too narrow.", "Coordinates of k are in the reciprocal axes of the conventional cell.", "The remaining notes are on the crystal's structure and ground state.", "r²SCAN+rVV10 puts Cu's and Ag's filled d levels too high, so such a compound's gap is typically 0.6 to 1.1 eV too narrow, and can close."], "structure": {"cell": {"a": 9.81, "b": 23.28, "c": 6.771, "beta": 113.69}, "sites": [["Ag", "4e", 0, 0.0551, 0.25], ["Ag", "8f", 0.123, 0.4674, 0.1436], ["C", "8f", -0.0044, 0.2835, 0.5178], ["C", "8f", 0.0748, 0.3361, 0.0404], ["C", "8f", 0.1497, 0.3843, 0.5637], ["C", "8f", 0.1504, 0.2825, 0.6103], ["C", "8f", 0.2291, 0.3332, 0.6348], ["O", "8f", 0.0557, 0.1481, 0.6236], ["O", "8f", 0.1197, 0.0761, 0.8944], ["N", "8f", 0.0002, 0.3855, 0.4829], ["H", "8f", 0.0675, 0.2443, 1.0006], ["H", "8f", 0.1503, 0.166, 0.2958], ["H", "8f", 0.1951, 0.3401, 0.1078], ["H", "8f", 0.2082, 0.2421, 0.6621], ["S", "8f", 0.2383, 0.4493, 0.5556], ["Cl", "4e", 0, 0.8879, 0.25]], "relaxed_in": "r²SCAN+rVV10", "starting_structure": "a measured one from the Crystallography Open Database"}, "values": {"refractive_index_at_long_wavelengths": 1.97, "electronic_permittivity": 3.89, "refractive_index_at_589_nm": 2.05, "refractive_index_at_589_nm_by_polarisation": {"along c": 1.81, "perpendicular to the bc plane": 2.12, "along b": 2.2}, "birefringence_at_long_wavelengths": 0.325, "birefringence_at_589_nm": 0.392, "abbe_number": 15, "onset_of_direct_absorption_at_1_per_μm_eV": 3.21, "onset_above_band_gap_eV": 0.09, "onset_of_direct_absorption_at_10_per_μm_eV": 3.82, "direct_absorption_at_589_nm_per_μm": 0, "efficiency_of_an_ideal_solar_cell_0.5_μm_thick_by_direct_absorption_percent": 2.7}, "ground_state": {"method": "r²SCAN+rVV10", "program": "dft", "energy_above_hull_meV_per_atom": 508, "magnetic_order": "none"}, "notes_on_the_results": {"notes": ["Every transition is moved up by 0.84 eV, which makes the least direct gap 3.21 eV, as in HSE06. The band gap in HSE06 is 3.12 eV, and without phonons nothing is absorbed between the two.", "The transition across r²SCAN+rVV10's least direct gap, at a point near k = (0.37, 0, 0.11), is weak: its Kane energy 2|p|²/m is 0.39 eV, as a mean over polarisations. The first transition at that point whose mean Kane energy is 1 eV or more lies 2.36 eV higher.", "Some polarisation reaches 1 per μm at 3.21 eV, and at 3.47 eV all of them do, a spread of 0.26 eV. The first polarisation lies along b and the last perpendicular to the ab plane, 90° apart.", "Up to 10 eV, the mean ε₂, smoothed by 0.1 eV, has peaks of 2.3 at 4.2 eV, 3.5 at 5.8 eV, 3.8 at 6.8 eV and 2.9 at 9.5 eV.", "Sunlight (AM1.5G) offers 1.3 mA/cm² above the band gap of 3.12 eV, of which a film 500 nm thick on a mirror, with no reflection at its front, absorbs 1.0 by direct transitions. With only the radiative loss of a perfect absorber with that gap, a film's efficiency would be 2.7%.", "The remaining notes are on the crystal's structure and ground state.", "Its volume ends 7% smaller and its cell's c ends 6% shorter than in the measured structure from which it began. The calculation leaves out thermal and zero-point expansion."]}, "run_times": {"this_property": ["HSE06 single point with band energies (60 atoms, 15 k-points, bands at 7 k-points): 45 s on 32 vCPUs (AMD EPYC).", "r²SCAN+rVV10 single point with independent-particle optics (60 atoms, 36 k-points, 318 bands, k·p interpolation between the k-points): 92 s on 16 vCPUs (AMD EPYC).", "r²SCAN+rVV10 single point with independent-particle optics (60 atoms, 36 k-points, 1 k-point for the optics, 81 empty bands): 49 s on 16 vCPUs (AMD EPYC).", "Together these used 62 vCPU-minutes."]}}